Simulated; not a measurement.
{"formula": "Y5Ru2Sn", "space_group": "I4/mcm", "property": "relaxed structure and formation energy", "method": {"name": "r²SCAN", "program": "dft", "known_error": "On alloys and other crystals with few anions or none in our tests, it missed measured formation enthalpies by 0.05 eV per atom and volumes by 1.5% on average. Its competing phases and elements may have used any of our builds. Put on one zero, their energies agreed within 0.13 meV per atom in nine of ten, but about one magnetic run in fifty ended in another state."}, "notes": ["A learned potential took the relaxation's first steps, and DFT finished it. No distortion of lower symmetry was looked for, except any that an order of spins or orbitals brings, so the crystal may be unstable against one.", "The values with spin–orbit coupling rest on a further run, with no atom moved and the spins started along c. All the others leave it out.", "The hull is built from a list of measured and predicted phases of these elements, in the same method. Most of those were relaxed by a learned potential and then loosely by DFT, which in a few left the potential's cell as it was.", "In our tests the cohesive energies of 22 transition metals missed by 0.4 eV per atom on average, and a compound carries its elements' errors in proportion.", "The states at the Fermi level are averaged over about 0.1 eV.", "A label such as Y1 counts that element's sites, in the structure's order.", "The formation energy is relative to hcp Y (ferromagnetic in r²SCAN, unlike the real metal; the moments lower that metal by about 40 meV per Y atom), hcp Ru and grey Sn.", "Our list of phases has no other structure of this formula, so none was compared.", "r²SCAN puts grey tin, the reference for Sn, about 0.1 eV per atom too far below white tin, the metal (against the real difference in Mehl et al., arXiv:2010.07168). So a metal's formation energy can be about 0.1 eV too high for each Sn atom, as our fit to measured intermetallics also finds, with a wide scatter. That changes its energy above the hull only where elemental Sn is a competing phase."], "caution": "Some of these results are doubtful; see the notes after them.", "structure": {"cell": {"a": 7.693, "c": 13.709}, "sites": [["Y", "4c", 0, 0, 0], ["Y", "16l", 0.1601, 0.6601, 0.1336], ["Ru", "8h", 0.3611, 0.8611, 0], ["Sn", "4a", 0, 0, 0.25]], "relaxed_in": "r²SCAN", "before_relaxation": {"source": "a calculated one from the Alexandria database", "space_group": "I4/mcm", "cell": {"a": 7.716, "c": 13.723}, "sites": [["Y", "4c", 0, 0, 0], ["Y", "16l", 0.1603, 0.6603, 0.1341], ["Ru", "8h", 0.3613, 0.8613, 0], ["Sn", "4a", 0, 0, 0.25]]}}, "values": {"formation_energy_eV_per_atom": -0.489, "energy_above_hull_meV_per_atom": 22, "cohesive_energy_eV_per_atom": 5.05, "band_gap_eV": 0.0, "states_at_fermi_level_per_eV_per_atom": 0.77, "unenhanced_sommerfeld_coefficient_mJ_per_K2_per_mol_of_atoms": 1.81, "density_g_per_cm3": 6.27, "volume_Å3_per_atom": 25.35, "magnetic_order": "ferromagnetic", "kind_of_order_is_decided_in_this_method": false, "net_moment_μB_per_formula_unit": 0.75, "formation_energy_with_spin_orbit_eV_per_atom": -0.489, "band_gap_with_spin_orbit_eV": 0.0, "states_at_fermi_level_with_spin_orbit_per_eV_per_atom": 0.78, "dimensions_of_bonding": 3, "is_polar": false, "nearest_neighbours_Å": {"Y–Ru": 2.85, "Y–Sn": 3.3}, "neighbours": {"Y1": "4 Ru at 2.98 Å, 8 Y at 3.42 Å and 2 Sn at 3.43 Å", "Y2": "3 Ru (1 at 2.85 and 2 at 2.94 Å), 2 Sn at 3.30 Å and 5 Y at 3.42 to 3.74 Å", "Ru": "8 Y (2 at 2.85, 4 at 2.94 and 2 at 2.98 Å) and 1 Ru at 3.02 Å", "Sn": "10 Y (8 at 3.30 and 2 at 3.43 Å)"}, "lowest_mixture_of_other_formulas": [{"formula": "Y5RuSn2", "space_group": "Pnma", "share_of_atoms": 0.5, "formation_energy_eV_per_atom": -0.692, "structure_is_by_analogy": true}, {"formula": "Y3Ru2", "space_group": "I4/mmm", "share_of_atoms": 0.375, "formation_energy_eV_per_atom": -0.331, "structure_is_by_analogy": true}, {"formula": "Y7Ru3", "space_group": "Pnma", "share_of_atoms": 0.125, "formation_energy_eV_per_atom": -0.326, "structure_is_by_analogy": true}], "energy_above_that_mixture_meV_per_atom": 22}, "notes_on_the_results": {"notes": ["The magnetic order is undecided, since the lowest states are too close to rank with confidence. DFT often gives a metal weak moments that the real one lacks, so this one's may not be real."]}, "run_times": {"relaxation_and_ground_state": ["The learned potential PET-MAD, first guess at the structure, which DFT may not use (16 atoms): 13 s on 4 vCPUs (AMD EPYC).", "r²SCAN single point, 3 runs (16 atoms): from 11 s (5×5×5 k-mesh, light settings) to 21 s (3×3×3 k-mesh, spin-polarised) on 4 vCPUs (AMD EPYC), summing to 51 s.", "r²SCAN single point, 8 runs (16 atoms, spin-polarised): from 17 s to 2.1 min (both of those: 5×5×5 k-mesh, light settings) on 16 vCPUs (AMD EPYC), summing to 6.0 min.", "r²SCAN relaxation (16 atoms, 5×5×5 k-mesh, spin-polarised, 6 steps): 63 s on 16 vCPUs (AMD EPYC).", "r²SCAN single point with band energies (16 atoms, 245 k-points, bands at 70 k-points, spin-polarised): 50 s on 16 vCPUs (AMD EPYC).", "r²SCAN single point with density of states (16 atoms, 75 k-points, 600-point k-mesh for the density of states, spin-polarised): 32 s on 16 vCPUs (AMD EPYC).", "r²SCAN+SOC single point with density of states (16 atoms, 75 k-points, 600-point k-mesh for the density of states): 1.9 min on 16 vCPUs (AMD EPYC).", "Together these used 2.8 vCPU-hours."]}}